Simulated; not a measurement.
{"formula": "Rb2S3", "space_group": "Cmc2_1", "property": "infrared spectrum", "method": {"name": "r²SCAN+rVV10, from the harmonic vibrations at Γ and the Born charges, with the response to a field in r²SCAN", "program": "dft", "known_error": "In our tests of r²SCAN on 200 measured infrared and Raman lines of 41 crystals, half of the frequencies were within 1.6% and nine in ten within 7%, soft ones worst, but no intensity was compared with a measurement."}, "notes": ["By symmetry, the optical modes are 6A2, seen in Raman spectra alone; and 8A1 + 5B1 + 8B2, seen in both Raman and infrared spectra.", "Only a few kinds of bond are examined in naming a mode's motion, so it may also stretch others.", "The lines are at their harmonic, transverse frequencies. Stability away from Γ wasn't calculated. Intensities are areas, averaged over directions and for a mole of the formula as it's written. A relative one has the largest as 100, and is null where symmetry forbids the line. Brackets give the direction of the field that is absorbed. Only the main shares of the kinetic energy are given.", "The remaining notes are on the crystal's structure and ground state.", "The gap in r²SCAN+rVV10 is typically 20 to 30% too narrow, by our tests."], "caution": "The crystal's structure or ground state is in some doubt; see the notes after the results.", "values": {"infrared_active_lines": 21, "strongest_line_cm-1": 447, "its_intensity_km_per_mol": 222, "total_intensity_km_per_mol": 518, "highest_polar_longitudinal_frequency_cm-1": 466, "lines": [{"frequency_cm-1": 45, "symmetry": "A1 (∥ c)", "relative_intensity": 0, "raman_active": true, "kinetic_energy": "Rb 70%, S 30%"}, {"frequency_cm-1": 48, "symmetry": "A2", "relative_intensity": null, "raman_active": true, "kinetic_energy": "Rb 78%, S 22%"}, {"frequency_cm-1": 53, "symmetry": "B1 (∥ a)", "relative_intensity": 0, "raman_active": true, "kinetic_energy": "Rb 70%, S 30%"}, {"frequency_cm-1": 61, "symmetry": "A2", "relative_intensity": null, "raman_active": true, "kinetic_energy": "Rb 90%"}, {"frequency_cm-1": 74, "symmetry": "A1 (∥ c)", "relative_intensity": 0, "raman_active": true, "kinetic_energy": "Rb 99%"}, {"frequency_cm-1": 75, "symmetry": "B2 (∥ b)", "relative_intensity": 0, "raman_active": true, "kinetic_energy": "Rb 96%"}, {"frequency_cm-1": 79, "symmetry": "A1 (∥ c)", "relative_intensity": 1, "raman_active": true, "kinetic_energy": "Rb 84%, S 16%"}, {"frequency_cm-1": 80, "symmetry": "B1 (∥ a)", "relative_intensity": 21, "raman_active": true, "kinetic_energy": "S 64%, Rb 36%"}, {"frequency_cm-1": 83, "symmetry": "B2 (∥ b)", "relative_intensity": 4, "raman_active": true, "kinetic_energy": "Rb 86%"}, {"frequency_cm-1": 87, "symmetry": "B2 (∥ b)", "relative_intensity": 1, "raman_active": true, "kinetic_energy": "Rb 95%"}, {"frequency_cm-1": 88, "symmetry": "A2", "relative_intensity": null, "raman_active": true, "kinetic_energy": "S 85%", "motion": "shifts S₃ groups"}, {"frequency_cm-1": 107, "symmetry": "A1 (∥ c)", "relative_intensity": 32, "raman_active": true, "kinetic_energy": "S 62%, Rb 38%", "motion": "shifts S₃ groups"}, {"frequency_cm-1": 117, "symmetry": "A2", "relative_intensity": null, "raman_active": true, "kinetic_energy": "S 94%", "motion": "turns S₃ groups"}, {"frequency_cm-1": 118, "symmetry": "B2 (∥ b)", "relative_intensity": 0, "raman_active": true, "kinetic_energy": "S 88%", "motion": "shifts S₃ groups"}, {"frequency_cm-1": 125, "symmetry": "B1 (∥ a)", "relative_intensity": 4, "raman_active": true, "kinetic_energy": "S 87%", "motion": "turns S₃ groups"}, {"frequency_cm-1": 146, "symmetry": "A1 (∥ c)", "relative_intensity": 0, "raman_active": true, "kinetic_energy": "S 63%, Rb 37%"}, {"frequency_cm-1": 148, "symmetry": "B2 (∥ b)", "relative_intensity": 42, "raman_active": true, "kinetic_energy": "S 59%, Rb 41%", "motion": "shifts S₃ groups"}, {"frequency_cm-1": 150, "symmetry": "A2", "relative_intensity": null, "raman_active": true, "kinetic_energy": "S 88%", "motion": "turns S₃ groups"}, {"frequency_cm-1": 155, "symmetry": "B1 (∥ a)", "relative_intensity": 10, "raman_active": true, "kinetic_energy": "S 82%, Rb 18%", "motion": "turns S₃ groups"}, {"frequency_cm-1": 166, "symmetry": "A1 (∥ c)", "relative_intensity": 0, "raman_active": true, "kinetic_energy": "S 94%", "motion": "turns S₃ groups"}, {"frequency_cm-1": 181, "symmetry": "B2 (∥ b)", "relative_intensity": 0, "raman_active": true, "kinetic_energy": "S 97%", "motion": "turns S₃ groups"}, {"frequency_cm-1": 241, "symmetry": "A1 (∥ c)", "relative_intensity": 3, "raman_active": true, "kinetic_energy": "S 98%", "motion": "bends S₃ groups"}, {"frequency_cm-1": 242, "symmetry": "B2 (∥ b)", "relative_intensity": 1, "raman_active": true, "kinetic_energy": "S 98%", "motion": "bends S₃ groups"}, {"frequency_cm-1": 447, "symmetry": "B1 (∥ a)", "relative_intensity": 100, "raman_active": true, "kinetic_energy": "S 100%", "motion": "stretches S–S antisymmetrically"}, {"frequency_cm-1": 448, "symmetry": "A2", "relative_intensity": null, "raman_active": true, "kinetic_energy": "S 100%", "motion": "stretches S–S antisymmetrically"}, {"frequency_cm-1": 460, "symmetry": "B2 (∥ b)", "relative_intensity": 3, "raman_active": true, "kinetic_energy": "S 100%", "motion": "stretches S–S symmetrically"}, {"frequency_cm-1": 463, "symmetry": "A1 (∥ c)", "relative_intensity": 8, "raman_active": true, "kinetic_energy": "S 100%", "motion": "stretches S–S symmetrically"}]}, "structure": {"cell": {"a": 7.449, "b": 10.387, "c": 7.616}, "sites": [["Rb", "4a", 0, 0.0733, 0], ["Rb", "4a", 0, 0.3957, 0.2258], ["S", "4a", 0, 0.2949, 0.6869], ["S", "8b", 0.2248, 0.3383, 0.8406]], "relaxed_in": "r²SCAN+rVV10", "starting_structure": "a measured one from the Crystallography Open Database"}, "ground_state": {"method": "r²SCAN+rVV10", "program": "dft", "energy_above_hull_meV_per_atom": 0, "magnetic_order": "none"}, "notes_on_the_results": {"notes": ["The Born charges, as means over directions and each element's atoms, are 1.18 for Rb and −0.79 for S. A line's dipole needn't follow from the mean Born charges, since their principal values run from −1.96 to 1.35 for S.", "The remaining notes are on the crystal's structure and ground state.", "Learned potentials relaxed some other structures of this formula and put them higher, and DFT didn't calculate them, so one may still be lower."]}, "run_times": {"this_property": ["r²SCAN+rVV10 finite-difference Γ-point phonons with their ground state (10 atoms, 60 k-points): 2.4 min on 4 vCPUs (Intel Xeon 6975P-C).", "r²SCAN DFPT permittivity and Born charges with their ground state (10 atoms, 60 k-points, further k-points of its own for the field's response): 21 s on 16 vCPUs (AMD EPYC).", "Together these used 15 vCPU-minutes."]}}